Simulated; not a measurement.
{"title": "Diffusion of Zn through NiSi, by Si vacancies", "series": ["Guests in NiSi, on the Si site", "Zn in silicides, on a non-metal's site"], "method": "Plane-wave PAW DFT in our DFT code, in a neutral periodic cell of the ideal crystal, of fixed size, at 0 K, with no zero-point energy or spin–orbit coupling. The learned potential PET-MAD-S 1.6 proposed starting structures, and gives none of the values. r²SCAN relaxed them with quicker settings: a 2×2×2 k-mesh, a smearing of 0.2 eV, coarser grids, larger cores for a host's late metals, and plane waves that fade out around 390 eV. r²SCAN's energies are single points at those structures, on a 6×6×6 mesh (interpolated from a coarser one) with that cutoff at 510 eV and a search for lower electronic and magnetic states, and are extrapolated from a smearing of 0.1 eV to none. PBEsol, RPBE and optB86b-vdW gave single points on the coarse mesh, with spin only where r²SCAN has moments and with those structures stretched to each one's own lattice, and take r²SCAN's correction for the mesh. As a second code, VASP repeated r²SCAN's single points on the coarse mesh, at 600 eV and with its own PAW datasets, and takes the same correction. It's left out where its run seems to have lost the guest's moment, or didn't converge.", "search": "The potential found 19 forms and tried 95 paths between them. r²SCAN then made 18 relaxations, screened the saddles that could matter by single points, and made 22 climbing-image elastic bands, from bent starts. No saddle's vibrations were calculated. The search allows one vacancy, within 4.8 Å of the guest, and at most one host atom on a wrong site, so it leaves out clusters of vacancies. This is diffusion through the perfect lattice, while in a real film grain boundaries are often much faster.", "definitions": "The migration barrier is the highest saddle of the lowest path found on which the guest can travel without end, over the defect's lowest form. The pair has to travel as a whole, so the vacancy must also get round the guest, or leave it and come back. A binding energy is positive where the two attract. The activation energies are the highest saddle over the lone guest on its site, with and without the cost of making the vacancy, and hold at low temperature while few guests are paired. But where a vacancy costs less than the binding energy, most guests on these sites are paired in equilibrium, so the one with equilibrium vacancies counts from the pair, and equals the migration barrier. Clusters aren't allowed for. A guest that prefers another sort of site has to pay that difference too. A removed host atom goes to a reservoir at either of two limits. Each is where the host meets that pure element (face-centred cubic Ni; diamond-cubic Si) or, if that comes first, where the other element's vacancies cost nothing. Each method has its own limits, which are named as in r²SCAN. These are outer bounds, which ignore antisites, the host's other compounds and any that the guest would form. A relaxation volume is by how much the defect would swell the crystal at a fixed shape (which the bulk modulus also assumes), and directions are on the conventional cell's three axes.", "known_errors": "Against measurements, the main method's activation energies with equilibrium vacancies, taken at a pure element's chemical potential or midway between the two and not at these records' narrower limits, were 51% off on average (2.25 eV, and at worst 101% too high, for Mo in MoSi₂) for 10 cases in TiC, ZrC, NbC, NiAl, MoSi₂, TiSi₂, CoSi₂ and TiN, and 9 were too high. That misses our mark for the values. The other functionals erred alike. The cell's size and the search's limits explain a part. The rest, which wasn't tested, is probably that real samples are off stoichiometry, and diffuse by clusters of defects or along boundaries. So diffusion in a real film may be many decades faster. The barrier wasn't checked apart from the other terms. In tests, a final mesh 1.6 times as dense moved 9 barriers by 0.01 eV on average (0.4% of their size, and 0.03 eV at most), and 21 vacancies' formation energies by 0.03 eV on average (1.4% of their size, and 0.13 eV at most). Cells of twice the size moved 14 barriers by 0.09 eV on average (3.0% of their size, and 0.39 eV at most), and 12 vacancies' formation energies by 0.07 eV on average (2.3% of their size, and 0.29 eV at most). VASP in our DFT code's place moved 7 barriers by 0.01 eV on average (0.3% of their size, and 0.02 eV at most), and 4 vacancies' formation energies by 0.01 eV on average (0.3% of their size, and 0.02 eV at most). The search can miss a lower path or form. Of 53 routes that a test searched again, twice as hard and with other potentials, 4 ended with a saddle or a resting form over 0.1 eV lower, and 2 with one that much higher, by up to 23% of the barrier. Binding energies are less sure in proportion. The denser mesh moved 7 of them by 0.03 eV on average (9% of their size, and 0.06 eV at most), and the larger cells moved 10 by 0.04 eV (10%, and 0.14 eV at most).", "host": {"name": "NiSi", "structure": "MnP type", "space_group": "Pnma (62)", "r²SCAN lattice constants, Å": [5.113, 3.343, 5.57], "r²SCAN bulk modulus, GPa": 182, "supercell": "96 sites, at least 11.14 Å from their images", "formation energy, eV per atom": {"r²SCAN": -0.47, "PBEsol": -0.59, "RPBE": -0.46, "optB86b-vdW": -0.49, "r²SCAN in VASP": -0.47}, "r²SCAN mean Bader charges, e": {"Ni": -0.53, "Si": 0.53}, "r²SCAN chemical potentials, in eV from the pure elements'": {"Ni-rich": {"Ni": 0.0, "Si": -0.95}, "Si-rich": {"Ni": -0.95, "Si": 0.0}}}, "values": {"migration barrier, eV": {"r²SCAN": 1.33, "PBEsol": 1.32, "RPBE": 1.23, "optB86b-vdW": 1.32, "r²SCAN in VASP": 1.33}, "vacancy's formation energy, eV": {"against pure Si": {"r²SCAN": 1.65, "PBEsol": 2.08, "RPBE": 1.49, "optB86b-vdW": 1.74, "r²SCAN in VASP": 1.65}, "Ni-rich": {"r²SCAN": 0.7, "PBEsol": 0.9, "RPBE": 0.56, "optB86b-vdW": 0.76, "r²SCAN in VASP": 0.7}, "Si-rich": {"r²SCAN": 1.65, "PBEsol": 2.08, "RPBE": 1.49, "optB86b-vdW": 1.74, "r²SCAN in VASP": 1.65}}, "activation energy with equilibrium vacancies, eV": {"Ni-rich": {"r²SCAN": 2.17, "PBEsol": 2.33, "RPBE": 1.94, "optB86b-vdW": 2.21, "r²SCAN in VASP": 2.18}, "Si-rich": {"r²SCAN": 3.12, "PBEsol": 3.51, "RPBE": 2.86, "optB86b-vdW": 3.19, "r²SCAN in VASP": 3.12}}, "binding energy of the lowest pair, eV": {"r²SCAN": -0.14, "PBEsol": -0.11, "RPBE": -0.14, "optB86b-vdW": -0.13, "r²SCAN in VASP": -0.14}, "activation energy at a fixed concentration of vacancies, eV": {"r²SCAN": 1.47, "PBEsol": 1.43, "RPBE": 1.37, "optB86b-vdW": 1.45, "r²SCAN in VASP": 1.47}, "r²SCAN binding energy of a pair 4.6 Å apart, eV": -0.14, "the path's highest hop that moves the guest": {"in which": "the guest moves 2.33 Å", "its top over the lowest pair, eV": {"r²SCAN": 0.51, "PBEsol": 0.56, "RPBE": 0.41, "optB86b-vdW": 0.54, "r²SCAN in VASP": 0.52}}, "directions": "That barrier is for travel along [0 1 0] or any equivalent. A vacancy that goes further than 4.8 Å from the guest wasn't tried, and might open more directions at that barrier.", "migration barrier in all three dimensions (an upper bound), eV": {"r²SCAN": 1.53, "PBEsol": 1.65, "RPBE": 1.42, "optB86b-vdW": 1.54, "r²SCAN in VASP": 1.53}, "agreement": "r²SCAN, PBEsol, RPBE and optB86b-vdW put the migration barrier from 1.23 to 1.33 eV, a spread of 8% of r²SCAN's value."}, "rates": {"about": "Each is log₁₀ of a rate in s⁻¹, as ν exp(−E/kT) with that functional's energy. ν is 4.5 THz, the frequency in a sine-shaped well of the limiting hop's r²SCAN height, length and mass. That leaves out the entropy and the number of equivalent hops, which can add two or more decades, and an error of 0.1 eV is 0.75 decades at 400 °C.", "one pair's passages over the highest saddle": {"100 °C": {"r²SCAN": -5.3, "PBEsol": -5.2, "RPBE": -4.0, "optB86b-vdW": -5.2}, "400 °C": {"r²SCAN": 2.7, "PBEsol": 2.8, "RPBE": 3.4, "optB86b-vdW": 2.8}, "800 °C": {"r²SCAN": 6.4, "PBEsol": 6.4, "RPBE": 6.9, "optB86b-vdW": 6.4}}}, "the lowest form, in r²SCAN": {"form": "The guest is on a site of Si, 0.12 Å from its centre. Empty site: Si (4.5 Å from the guest).", "guest's nearest atoms' distances, Å": {"Ni": [2.4, 2.41, 2.42, 2.44, 2.46, 2.51], "Si": [2.64, 2.68, 3.03, 3.06]}, "guest's Bader charge, e": 0.35, "guest's Bader volume, Å³": 11.6, "guest's moment, μB": 0.0, "relaxation volume, Å³": -4.5, "atoms around the guest (x y z from it, Å)": "Ni -1.72 0.02 1.67; Ni 1.02 1.81 -1.21; Ni 1.09 -1.77 -1.25; Ni -1.65 -1.73 -0.49; Ni -1.63 1.78 -0.49; Ni 0.92 0.02 2.33; Si 1.84 -1.63 0.97; Si 1.80 1.70 1.02; Si -2.51 0.02 -1.69; Si 2.54 0.00 -1.71; Si -0.68 -1.67 -2.63; Si -0.70 1.73 -2.65; Si 0.05 -3.29 0.05; Si 0.01 3.37 0.12; Ni 0.89 0.03 -3.26; Si -0.69 -1.62 2.88; Si -0.69 1.68 2.87"}, "the highest saddle, in r²SCAN": {"on a hop in which": "an atom of Si moves 3.21 Å", "that atom's nearest atoms' distances, Å": {"Ni": [2.16, 2.17, 2.2, 2.3], "Si": [2.29], "Zn": [2.51]}, "guest's nearest atoms' distances, Å": {"Ni": [2.35, 2.39, 2.42, 2.44, 2.5, 2.51], "Si": [2.51, 2.61, 2.98, 3.02]}, "guest's Bader charge, e": 0.32, "guest's Bader volume, Å³": 11.3, "guest's moment, μB": 0.0, "relaxation volume, Å³": 0.4, "atoms around the guest (x y z from it, Å)": "Ni 1.06 1.70 -1.23; Ni -1.70 -0.21 1.67; Ni -1.60 1.74 -0.52; Ni 1.04 -1.87 -1.18; Ni -1.69 -1.77 -0.52; Si -0.07 -2.38 0.78; Ni 0.95 -0.11 2.32; Si 1.84 1.55 1.01; Si 2.10 -1.75 1.19; Si -2.49 -0.02 -1.71; Si 2.55 -0.10 -1.71; Si -0.67 1.63 -2.67; Si -0.67 -1.77 -2.65; Si 0.06 3.26 0.12; Si -0.67 1.49 2.85; Ni 0.91 -0.08 -3.26"}, "path": {"about": "Energies here are r²SCAN's with the quicker settings, over form A, which is the lowest with the final ones. These hops can be repeated without end, and each round advances the guest by 1.67 Å along [0 1 0] on average.", "forms": {"A": {"energy, eV": 0.0, "form": "The guest is on a site of Si, 0.12 Å from its centre. Empty site: Si (4.5 Å from the guest)."}, "B": {"energy, eV": 0.07, "form": "The guest is on a site of Si, 0.11 Å from its centre. Empty site: Si (4.6 Å from the guest)."}, "C": {"energy, eV": 0.1, "form": "The guest is on a site of Si, 0.05 Å from its centre. Empty site: Si (3.4 Å from the guest)."}, "D": {"energy, eV": 0.15, "form": "The guest is on a site of Si, 0.1 Å from its centre. Empty site: Si (3.3 Å from the guest)."}, "E": {"energy, eV": 0.08, "form": "The guest is on a site of Si, 0.17 Å from its centre. Empty site: Si (2.5 Å from the guest)."}}, "hops": [{"from": "B", "to": "C", "in which": "an atom of Si moves 2.45 Å", "top, eV": 1.12}, {"from": "C", "to": "D", "in which": "an atom of Si moves 3.21 Å", "top, eV": 1.32}, {"from": "D", "to": "E", "in which": "an atom of Si moves 2.35 Å", "top, eV": 0.86}, {"from": "E", "to": "E", "in which": "the guest moves 2.33 Å", "top, eV": 0.5}, {"from": "E", "to": "D", "in which": "an atom of Si moves 2.35 Å", "top, eV": 0.86}, {"from": "D", "to": "C", "in which": "an atom of Si moves 3.21 Å", "top, eV": 1.32}, {"from": "C", "to": "B", "in which": "an atom of Si moves 2.45 Å", "top, eV": 1.12}]}, "run_times": ["r²SCAN relaxation of the perfect supercell, in our DFT code (96 atoms): 26 s on 16 vCPUs (AMD EPYC).", "r²SCAN single points at the full cutoff, on the fine mesh with a search for lower electronic states, and on the coarse mesh, in our DFT code, 12 runs (95 to 96 atoms): 583 to 1,088 s each on 16 vCPUs (AMD EPYC).", "single points in PBEsol, RPBE, optB86b-vdW, in our DFT code, 4 runs (95 to 96 atoms): 66 to 1,101 s each on 8 vCPUs (AMD EPYC, Intel Xeon).", "relaxations of a reference crystal or molecule in each functional, in our DFT code, 8 runs (1 to 8 atoms): 6 to 66 s each on 8 vCPUs (AMD EPYC).", "a search for forms and paths with the learned potential PET-MAD-S 1.6, which only proposes structures (95 atoms): 859 s on 8 vCPUs (Intel Xeon).", "a stretch of the search for the lowest path, which is many r²SCAN relaxations and elastic bands, in our DFT code (95 atoms): 2,440 s on 16 vCPUs (AMD EPYC).", "a search for single sites' forms with the learned potential PET-MAD-S 1.6, which only proposes structures, 2 runs (95 to 96 atoms): 47 to 268 s each on 4 vCPUs (AMD EPYC, Intel Xeon).", "r²SCAN relaxations of one site, in our DFT code, 2 runs (95 to 96 atoms): 28 to 129 s each on 8 vCPUs (AMD EPYC)."]}